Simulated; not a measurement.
{"material": "amorphous Zr₀.₈Be₀.₂O₁.₈ on GaN", "family": "amorphous insulators on GaN and silicon carbide", "design": {"channel": "GaN", "host": "Zr", "guest": "Be", "share": 0.2, "nitrogen": 0}, "what": "one periodic stack of amorphous Zr₀.₈Be₀.₂O₁.₈ and GaN(0001), with two interfaces", "formula": "Be8Ga120Zr32H18N120O81", "method": "Quenched from the melt with the learned potential PET-MAD, and partly relaxed in r²SCAN with the channel's inner planes held. The barriers use this stack's line-up, HSE06 edges for the channel, and dielectric-dependent PBE0 edges for the vibrating glass. The channel is two mirrored halves, whose backs are capped with hydrogen and face each other across a gap.", "check_against_measurements": {"summary": "Barriers for holes were compared with 18 photoemission values from three groups, mostly of simple oxides on GaN. A change of insulator within one group's values was 0.63 eV off, against 1.03 eV for predicting no change, but among the metal oxides alone it was hardly better than predicting no change. Barriers for electrons failed the same check (1.6 eV off, no better than no change), and oxynitrides, the interface's own dipole and the other properties are unchecked.", "properties": {"barrier for holes": {"bar": "missed, with an error in a change of 0.63 eV, where 0.5 was allowed and predicting no change gives 1.03", "least_change_taken_as_resolved": "0.65 eV"}}, "failed": {"barrier for electrons": "an error in a change of 1.63 eV, against a bar of 0.50 and 1.60 for predicting no change"}}, "known_limit": "Against 12 measured cases on GaN and SiC, ten of this method's conduction edges were within about 0.8 eV, as often high as low. MgO's was about 3 eV too low, and that of an oxide of Al and Ti 1.5 eV too high. So a change in the barrier for electrons between insulators was no better than predicting none.", "caveats": ["By our own rule, a cell is partly crystallised if its cations' strongest Bragg peak is over half a perfect crystal's. Glassy ones have 0.15 to 0.4 of it, and some lie between.", "The hybrid's gaps of these glasses can miss those of real films by about 2 eV either way. Silica's is 9.9 eV against a measured 8.9 (Afanas'ev and Stesmans, 2000), and MgO's barriers on GaN are 2.3 eV for holes and 0.1 for electrons, against a measured 1.2 and 2.8 (Supardan and colleagues, 2019)."], "against_photoemission": "This very pair wasn't compared. In the check's ZrO₂ on GaN, the insulator's conduction edge over the channel's valence edge is 0.32 eV below one group's measured value, and the barrier for holes is 0.75 eV above one group's measured value. This design may miss by another amount.", "quench_ps": 13.8, "partly_crystallised": false, "strongest_bragg_peak_of_the_cations": 0.223, "barriers_ev": {"electrons": 1.403, "holes": 1.082}, "r2scan_gap_at_one_k_point_ev": 2.331, "largest_force_left_ev_angstrom": 0.067, "structure_from_learned_potential": {"lattice_angstrom": [[9.567, 5.524, 0.0], [-9.567, 5.524, 0.0], [0.0, 0.0, 44.888]], "sites_fractional": [["Ga", 0.0015, 0.4984, 0.6246], ["Ga", 0.164, 0.8271, 0.6229], ["Ga", 0.9987, 0.9929, 0.6252], ["Ga", 0.1677, 0.3294, 0.6233], ["Ga", 0.3334, 0.6627, 0.6222], ["Ga", 0.3357, 0.1638, 0.6238], ["Ga", 0.4991, 0.4915, 0.6262], ["Ga", 0.6634, 0.8281, 0.6258], ["Ga", 0.494, 0.9928, 0.6277], ["Ga", 0.6671, 0.3309, 0.6265], ["Ga", 0.8333, 0.6606, 0.6267], ["Ga", 0.8367, 0.1648, 0.6255], ["N", 0.1657, 0.6621, 0.609], ["N", 0.3317, 0.9945, 0.6106], ["N", 0.1654, 0.1587, 0.6106], ["N", 0.3373, 0.4966, 0.6104], ["N", 0.5019, 0.8327, 0.6109], ["N", 0.5026, 0.3307, 0.61], ["N", 0.6664, 0.6625, 0.6126], ["N", 0.8315, 0.9945, 0.6114], ["N", 0.6649, 0.1613, 0.6133], ["N", 0.8328, 0.4961, 0.6112], ["N", 0.996, 0.8264, 0.6104], ["N", 1.0, 0.3315, 0.6105], ["Ga", 0.1661, 0.6659, 0.5664], ["Ga", 0.3337, 0.9993, 0.5672], ["Ga", 0.1664, 0.165, 0.5672], ["Ga", 0.3346, 0.4995, 0.567], ["Ga", 0.501, 0.8343, 0.5674], ["Ga", 0.5009, 0.3336, 0.5671], ["Ga", 0.6668, 0.6661, 0.5681], ["Ga", 0.833, 0.9991, 0.5676], ["Ga", 0.6661, 0.1659, 0.5685], ["Ga", 0.8331, 0.4996, 0.5676], ["Ga", 0.999, 0.8322, 0.5672], ["Ga", 0.9997, 0.3333, 0.5671], ["N", 0.0, 0.5, 0.5529], ["N", 0.1667, 0.8333, 0.5529], ["N", 0.0, 0.0, 0.5529], ["N", 0.1667, 0.3333, 0.5529], ["N", 0.3333, 0.6667, 0.5529], ["N", 0.3333, 0.1667, 0.5529], ["N", 0.5, 0.5, 0.5529], ["N", 0.6667, 0.8333, 0.5529], ["N", 0.5, 0.0, 0.5529], ["N", 0.6667, 0.3333, 0.5529], ["N", 0.8333, 0.6667, 0.5529], ["N", 0.8333, 0.1667, 0.5529], ["Ga", 0.0, 0.5, 0.5093], ["Ga", 0.1667, 0.8333, 0.5093], ["Ga", 0.0, 0.0, 0.5093], ["Ga", 0.1667, 0.3333, 0.5093], ["Ga", 0.3333, 0.6667, 0.5093], ["Ga", 0.3333, 0.1667, 0.5093], ["Ga", 0.5, 0.5, 0.5093], ["Ga", 0.6667, 0.8333, 0.5093], ["Ga", 0.5, 0.0, 0.5093], ["Ga", 0.6667, 0.3333, 0.5093], ["Ga", 0.8333, 0.6667, 0.5093], ["Ga", 0.8333, 0.1667, 0.5093], ["N", 0.1667, 0.6667, 0.4951], ["N", 0.3333, 1.0, 0.4951], ["N", 0.1667, 0.1667, 0.4951], ["N", 0.3333, 0.5, 0.4951], ["N", 0.5, 0.8333, 0.4951], ["N", 0.5, 0.3333, 0.4951], ["N", 0.6667, 0.6667, 0.4951], ["N", 0.8333, 1.0, 0.4951], ["N", 0.6667, 0.1667, 0.4951], ["N", 0.8333, 0.5, 0.4951], ["N", 0.0, 0.8333, 0.4951], ["N", 1.0, 0.3333, 0.4951], ["Ga", 0.1667, 0.6667, 0.4515], ["Ga", 0.3333, 1.0, 0.4515], ["Ga", 0.1667, 0.1667, 0.4515], ["Ga", 0.3333, 0.5, 0.4515], ["Ga", 0.5, 0.8333, 0.4515], ["Ga", 0.5, 0.3333, 0.4515], ["Ga", 0.6667, 0.6667, 0.4515], ["Ga", 0.8333, 1.0, 0.4515], ["Ga", 0.6667, 0.1667, 0.4515], ["Ga", 0.8333, 0.5, 0.4515], ["Ga", 0.0, 0.8333, 0.4515], ["Ga", 1.0, 0.3333, 0.4515], ["N", 0.0, 0.5, 0.4372], ["N", 0.1667, 0.8333, 0.4372], ["N", 0.0, 0.0, 0.4372], ["N", 0.1667, 0.3333, 0.4372], ["N", 0.3333, 0.6667, 0.4372], ["N", 0.3333, 0.1667, 0.4372], ["N", 0.5, 0.5, 0.4372], ["N", 0.6667, 0.8333, 0.4372], ["N", 0.5, 0.0, 0.4372], ["N", 0.6667, 0.3333, 0.4372], ["N", 0.8333, 0.6667, 0.4372], ["N", 0.8333, 0.1667, 0.4372], ["Ga", 0.0, 0.5, 0.3936], ["Ga", 0.1667, 0.8333, 0.3936], ["Ga", 0.0, 0.0, 0.3936], ["Ga", 0.1667, 0.3333, 0.3936], ["Ga", 0.3333, 0.6667, 0.3936], ["Ga", 0.3333, 0.1667, 0.3936], ["Ga", 0.5, 0.5, 0.3936], ["Ga", 0.6667, 0.8333, 0.3936], ["Ga", 0.5, 0.0, 0.3936], ["Ga", 0.6667, 0.3333, 0.3936], ["Ga", 0.8333, 0.6667, 0.3936], ["Ga", 0.8333, 0.1667, 0.3936], ["N", 0.1667, 0.6667, 0.3794], ["N", 0.3333, 1.0, 0.3794], ["N", 0.1667, 0.1667, 0.3794], ["N", 0.3333, 0.5, 0.3794], ["N", 0.5, 0.8333, 0.3794], ["N", 0.5, 0.3333, 0.3794], ["N", 0.6667, 0.6667, 0.3794], ["N", 0.8333, 1.0, 0.3794], ["N", 0.6667, 0.1667, 0.3794], ["N", 0.8333, 0.5, 0.3794], ["N", 0.0, 0.8333, 0.3794], ["N", 1.0, 0.3333, 0.3794], ["H", 0.3333, 1.0, 0.3566], ["H", 0.1667, 0.1667, 0.3566], ["H", 0.3333, 0.5, 0.3566], ["H", 0.5, 0.8333, 0.3566], ["H", 0.6667, 0.6667, 0.3566], ["H", 0.6667, 0.1667, 0.3566], ["H", 0.8333, 0.5, 0.3566], ["H", 0.0, 0.8333, 0.3566], ["H", 1.0, 0.3333, 0.3566], ["Ga", 0.0024, 0.5046, 0.002], ["Ga", 0.167, 0.8332, 0.0012], ["Ga", 0.0021, 0.9991, 0.9995], ["Ga", 0.1718, 0.3416, 0.9993], ["Ga", 0.3333, 0.6704, 0.0002], ["Ga", 0.3371, 0.1716, 0.0022], ["Ga", 0.5021, 0.5046, 0.999], ["Ga", 0.6656, 0.8375, 0.9982], ["Ga", 0.4969, 0.9996, 0.9994], ["Ga", 0.6724, 0.337, 0.0009], ["Ga", 0.8363, 0.6722, 0.9967], ["Ga", 0.8371, 0.17, 0.9984], ["N", 0.1678, 0.6685, 0.0157], ["N", 0.3327, 0.002, 0.0149], ["N", 0.1676, 0.171, 0.0134], ["N", 0.3368, 0.5049, 0.014], ["N", 0.4992, 0.8354, 0.0145], ["N", 0.5059, 0.3388, 0.0145], ["N", 0.6694, 0.6717, 0.0125], ["N", 0.8359, 0.0033, 0.0129], ["N", 0.6681, 0.1666, 0.0129], ["N", 0.8351, 0.506, 0.014], ["N", 0.0007, 0.8345, 0.0142], ["N", 0.0021, 0.336, 0.0141], ["Ga", 0.1673, 0.6671, 0.0585], ["Ga", 0.3334, 0.9998, 0.0581], ["Ga", 0.1663, 0.1671, 0.0575], ["Ga", 0.334, 0.5007, 0.0576], ["Ga", 0.5001, 0.8334, 0.0576], ["Ga", 0.5012, 0.3347, 0.0579], ["Ga", 0.6675, 0.6676, 0.0566], ["Ga", 0.8334, 0.0003, 0.057], ["Ga", 0.6669, 0.1662, 0.0573], ["Ga", 0.8336, 0.5017, 0.0577], ["Ga", 0.9996, 0.833, 0.0576], ["Ga", 0.0003, 0.3333, 0.0577], ["N", 0.0, 0.5, 0.0721], ["N", 0.1667, 0.8333, 0.0721], ["N", 0.0, 0.0, 0.0721], ["N", 0.1667, 0.3333, 0.0721], ["N", 0.3333, 0.6667, 0.0721], ["N", 0.3333, 0.1667, 0.0721], ["N", 0.5, 0.5, 0.0721], ["N", 0.6667, 0.8333, 0.0721], ["N", 0.5, 0.0, 0.0721], ["N", 0.6667, 0.3333, 0.0721], ["N", 0.8333, 0.6667, 0.0721], ["N", 0.8333, 0.1667, 0.0721], ["Ga", 0.0, 0.5, 0.1157], ["Ga", 0.1667, 0.8333, 0.1157], ["Ga", 0.0, 0.0, 0.1157], ["Ga", 0.1667, 0.3333, 0.1157], ["Ga", 0.3333, 0.6667, 0.1157], ["Ga", 0.3333, 0.1667, 0.1157], ["Ga", 0.5, 0.5, 0.1157], ["Ga", 0.6667, 0.8333, 0.1157], ["Ga", 0.5, 0.0, 0.1157], ["Ga", 0.6667, 0.3333, 0.1157], ["Ga", 0.8333, 0.6667, 0.1157], ["Ga", 0.8333, 0.1667, 0.1157], ["N", 0.1667, 0.6667, 0.13], ["N", 0.3333, 1.0, 0.13], ["N", 0.1667, 0.1667, 0.13], ["N", 0.3333, 0.5, 0.13], ["N", 0.5, 0.8333, 0.13], ["N", 0.5, 0.3333, 0.13], ["N", 0.6667, 0.6667, 0.13], ["N", 0.8333, 1.0, 0.13], ["N", 0.6667, 0.1667, 0.13], ["N", 0.8333, 0.5, 0.13], ["N", 0.0, 0.8333, 0.13], ["N", 1.0, 0.3333, 0.13], ["Ga", 0.1667, 0.6667, 0.1736], ["Ga", 0.3333, 1.0, 0.1736], ["Ga", 0.1667, 0.1667, 0.1736], ["Ga", 0.3333, 0.5, 0.1736], ["Ga", 0.5, 0.8333, 0.1736], ["Ga", 0.5, 0.3333, 0.1736], ["Ga", 0.6667, 0.6667, 0.1736], ["Ga", 0.8333, 1.0, 0.1736], ["Ga", 0.6667, 0.1667, 0.1736], ["Ga", 0.8333, 0.5, 0.1736], ["Ga", 0.0, 0.8333, 0.1736], ["Ga", 1.0, 0.3333, 0.1736], ["N", 0.0, 0.5, 0.1878], ["N", 0.1667, 0.8333, 0.1878], ["N", 0.0, 0.0, 0.1878], ["N", 0.1667, 0.3333, 0.1878], ["N", 0.3333, 0.6667, 0.1878], ["N", 0.3333, 0.1667, 0.1878], ["N", 0.5, 0.5, 0.1878], ["N", 0.6667, 0.8333, 0.1878], ["N", 0.5, 0.0, 0.1878], ["N", 0.6667, 0.3333, 0.1878], ["N", 0.8333, 0.6667, 0.1878], ["N", 0.8333, 0.1667, 0.1878], ["Ga", 0.0, 0.5, 0.2314], ["Ga", 0.1667, 0.8333, 0.2314], ["Ga", 0.0, 0.0, 0.2314], ["Ga", 0.1667, 0.3333, 0.2314], ["Ga", 0.3333, 0.6667, 0.2314], ["Ga", 0.3333, 0.1667, 0.2314], ["Ga", 0.5, 0.5, 0.2314], ["Ga", 0.6667, 0.8333, 0.2314], ["Ga", 0.5, 0.0, 0.2314], ["Ga", 0.6667, 0.3333, 0.2314], ["Ga", 0.8333, 0.6667, 0.2314], ["Ga", 0.8333, 0.1667, 0.2314], ["N", 0.1667, 0.6667, 0.2457], ["N", 0.3333, 1.0, 0.2457], ["N", 0.1667, 0.1667, 0.2457], ["N", 0.3333, 0.5, 0.2457], ["N", 0.5, 0.8333, 0.2457], ["N", 0.5, 0.3333, 0.2457], ["N", 0.6667, 0.6667, 0.2457], ["N", 0.8333, 1.0, 0.2457], ["N", 0.6667, 0.1667, 0.2457], ["N", 0.8333, 0.5, 0.2457], ["N", 0.0, 0.8333, 0.2457], ["N", 1.0, 0.3333, 0.2457], ["H", 0.3333, 1.0, 0.2684], ["H", 0.1667, 0.1667, 0.2684], ["H", 0.3333, 0.5, 0.2684], ["H", 0.5, 0.8333, 0.2684], ["H", 0.6667, 0.6667, 0.2684], ["H", 0.6667, 0.1667, 0.2684], ["H", 0.8333, 0.5, 0.2684], ["H", 0.0, 0.8333, 0.2684], ["H", 1.0, 0.3333, 0.2684], ["O", 0.2671, 0.4364, 0.8836], ["O", 0.1821, 0.3219, 0.6627], ["Zr", 0.49, 0.2911, 0.8147], ["O", 0.1305, 0.213, 0.8468], ["O", 0.2541, 0.3989, 0.7256], ["Zr", 0.1055, 0.1858, 0.8015], ["Zr", 0.5591, 0.6128, 0.8823], ["O", 0.0241, 0.3398, 0.9094], ["O", 0.6954, 0.6166, 0.8463], ["O", 0.4615, 0.9715, 0.7242], ["Zr", 0.5224, 0.3414, 0.9382], ["O", 0.6905, 0.5147, 0.7242], ["O", 0.9002, 0.0275, 0.9053], ["O", 0.4107, 0.3971, 0.8337], ["Zr", 0.6476, 0.6296, 0.6962], ["Zr", 0.1601, 0.769, 0.8806], ["Be", 0.1651, 0.6625, 0.6737], ["Zr", 0.8445, 0.4571, 0.6973], ["O", 0.1761, 0.3557, 0.9575], ["O", 0.9042, 0.4221, 0.7721], ["O", 0.3838, 0.1781, 0.6633], ["O", 0.8685, 0.2053, 0.9568], ["O", 0.1818, 0.5785, 0.7704], ["O", 0.2343, 0.515, 0.8293], ["O", 0.473, 0.2578, 0.714], ["O", 0.0356, 0.9837, 0.7837], ["Zr", 0.8231, 0.9946, 0.6907], ["O", 0.4679, 0.5808, 0.7909], ["Zr", 0.2979, 0.9964, 0.934], ["O", 0.9748, 0.954, 0.6663], ["O", 0.4458, 0.6746, 0.9104], ["O", 0.9784, 0.3049, 0.8178], ["Zr", 0.8609, 0.9332, 0.7578], ["O", 0.3964, 0.751, 0.7457], ["Zr", 0.772, 0.1091, 0.8225], ["O", 0.8321, 0.6512, 0.6696], ["O", 0.9324, 0.674, 0.8894], ["O", 0.3628, 0.1772, 0.9612], ["O", 0.9955, 0.1019, 0.7185], ["O", 0.0209, 0.5209, 0.8547], ["O", 0.956, 0.3575, 0.7141], ["Zr", 0.1979, 0.7536, 0.7476], ["O", 0.7262, 0.7448, 0.9024], ["Zr", 0.8733, 0.367, 0.9341], ["Be", 0.5975, 0.3476, 0.7376], ["Zr", 0.9109, 0.8165, 0.9213], ["O", 0.3198, 0.776, 0.851], ["O", 0.3248, 0.9133, 0.778], ["O", 0.1702, 0.817, 0.96], ["O", 0.6737, 0.3479, 0.6682], ["Zr", 0.5207, 0.874, 0.9297], ["O", 0.5777, 0.041, 0.8444], ["O", 0.8497, 0.1817, 0.8649], ["Zr", 0.8296, 0.238, 0.7497], ["Zr", 0.5333, 0.9371, 0.7668], ["O", 0.1303, 0.8548, 0.8418], ["O", 0.509, 0.8505, 0.8076], ["O", 0.4644, 0.9652, 0.6688], ["Zr", 0.171, 0.9238, 0.8019], ["O", 0.4673, 0.1661, 0.9113], ["O", 0.9629, 0.6437, 0.7233], ["O", 0.3493, 0.8872, 0.9056], ["O", 0.4642, 0.9819, 0.9586], ["Zr", 0.8216, 0.5696, 0.7699], ["Zr", 0.0947, 0.297, 0.7004], ["Be", 0.7994, 0.0697, 0.8911], ["Zr", 0.0653, 0.3571, 0.8627], ["O", 0.867, 0.1571, 0.666], ["O", 0.2082, 0.1884, 0.9117], ["O", 0.877, 0.5552, 0.8142], ["O", 0.694, 0.3494, 0.9582], ["O", 0.1418, 0.801, 0.664], ["O", 0.76, 0.3637, 0.8967], ["O", 0.7895, 0.9443, 0.8251], ["Zr", 0.5919, 0.1778, 0.877], ["O", 0.0137, 0.5227, 0.6659], ["O", 0.6534, 0.0392, 0.9029], ["O", 0.6636, 0.3264, 0.8415], ["O", 0.8518, 0.6959, 0.956], ["O", 0.411, 0.1701, 0.8551], ["O", 0.6653, 0.8531, 0.7704], ["Zr", 0.8168, 0.5282, 0.8575], ["O", 0.8308, 0.8216, 0.7164], ["O", 0.0097, 0.9975, 0.9577], ["O", 0.2236, 0.6981, 0.7064], ["O", 0.0522, 0.7293, 0.7787], ["Be", 0.155, 0.6718, 0.949], ["O", 0.1258, 0.9076, 0.9066], ["Zr", 0.0077, 0.8186, 0.6936], ["O", 0.7318, 0.0241, 0.7281], ["Be", 0.51, 0.3214, 0.6789], ["O", 0.1498, 0.6215, 0.9134], ["O", 0.2402, 0.3645, 0.7855], ["O", 0.0111, 0.5246, 0.9603], ["Be", 0.4612, 0.8885, 0.8369], ["O", 0.6496, 0.8181, 0.6692], ["Zr", 0.3097, 0.2641, 0.8739], ["Zr", 0.0379, 0.1649, 0.9338], ["O", 0.2879, 0.1437, 0.8018], ["O", 0.6747, 0.1325, 0.783], ["O", 0.313, 0.671, 0.6621], ["Zr", 0.043, 0.5125, 0.8064], ["O", 0.4897, 0.4802, 0.9583], ["O", 0.4981, 0.6871, 0.848], ["O", 0.5234, 0.4728, 0.6674], ["O", 0.6436, 0.8598, 0.9588], ["Be", 0.3401, 0.4673, 0.8129], ["Zr", 0.3758, 0.0575, 0.6994], ["Zr", 0.3433, 0.5472, 0.7551], ["O", 0.5024, 0.4144, 0.8961], ["Be", 0.3424, 0.6529, 0.8447], ["O", 0.7141, 0.3046, 0.7286], ["Zr", 0.436, 0.7902, 0.6974], ["Zr", 0.6393, 0.7439, 0.812], ["O", 0.4957, 0.647, 0.715], ["Zr", 0.2508, 0.5169, 0.925], ["O", 0.6094, 0.3855, 0.7751], ["O", 0.7893, 0.7251, 0.7804], ["O", 0.9188, 0.1326, 0.7765], ["O", 0.1837, 0.9301, 0.7191], ["O", 0.3011, 0.6674, 0.9593]]}, "structure_after_r2scan": {"lattice_angstrom": [[9.567, 5.524, 0.0], [-9.567, 5.524, 0.0], [0.0, 0.0, 44.888]], "sites_fractional": [["Ga", 0.0008, 0.499, 0.6248], ["Ga", 0.1634, 0.828, 0.6234], ["Ga", 0.9977, 0.9933, 0.6256], ["Ga", 0.1677, 0.3298, 0.6235], ["Ga", 0.3321, 0.6632, 0.6225], ["Ga", 0.3352, 0.1644, 0.6236], ["Ga", 0.4985, 0.4917, 0.6262], ["Ga", 0.6622, 0.8285, 0.6259], ["Ga", 0.4936, 0.9935, 0.628], ["Ga", 0.6664, 0.331, 0.6266], ["Ga", 0.8323, 0.6608, 0.6268], ["Ga", 0.837, 0.1656, 0.6256], ["N", 0.1649, 0.6631, 0.6092], ["N", 0.3315, 0.9948, 0.6107], ["N", 0.1646, 0.159, 0.6107], ["N", 0.3369, 0.4976, 0.6105], ["N", 0.5007, 0.833, 0.611], ["N", 0.5024, 0.3313, 0.61], ["N", 0.6657, 0.663, 0.6127], ["N", 0.8308, 0.9949, 0.6116], ["N", 0.6649, 0.1617, 0.6134], ["N", 0.8322, 0.4965, 0.6113], ["N", 0.9954, 0.8269, 0.6107], ["N", 0.0002, 0.3323, 0.6106], ["Ga", 0.166, 0.6661, 0.5665], ["Ga", 0.3336, 0.9992, 0.5674], ["Ga", 0.1662, 0.165, 0.5672], ["Ga", 0.3345, 0.4997, 0.5671], ["Ga", 0.5008, 0.8344, 0.5675], ["Ga", 0.501, 0.3337, 0.5671], ["Ga", 0.6667, 0.6662, 0.5682], ["Ga", 0.8329, 0.9992, 0.5677], ["Ga", 0.6659, 0.1659, 0.5685], ["Ga", 0.833, 0.4997, 0.5677], ["Ga", 0.9989, 0.8323, 0.5673], ["Ga", 0.9998, 0.3335, 0.5672], ["N", 0.0, 0.5, 0.5529], ["N", 0.1667, 0.8333, 0.5529], ["N", 0.0, 0.0, 0.5529], ["N", 0.1667, 0.3333, 0.5529], ["N", 0.3333, 0.6667, 0.5529], ["N", 0.3333, 0.1667, 0.5529], ["N", 0.5, 0.5, 0.5529], ["N", 0.6667, 0.8333, 0.5529], ["N", 0.5, 0.0, 0.5529], ["N", 0.6667, 0.3333, 0.5529], ["N", 0.8333, 0.6667, 0.5529], ["N", 0.8333, 0.1667, 0.5529], ["Ga", 0.0, 0.5, 0.5093], ["Ga", 0.1667, 0.8333, 0.5093], ["Ga", 0.0, 0.0, 0.5093], ["Ga", 0.1667, 0.3333, 0.5093], ["Ga", 0.3333, 0.6667, 0.5093], ["Ga", 0.3333, 0.1667, 0.5093], ["Ga", 0.5, 0.5, 0.5093], ["Ga", 0.6667, 0.8333, 0.5093], ["Ga", 0.5, 0.0, 0.5093], ["Ga", 0.6667, 0.3333, 0.5093], ["Ga", 0.8333, 0.6667, 0.5093], ["Ga", 0.8333, 0.1667, 0.5093], ["N", 0.1667, 0.6667, 0.4951], ["N", 0.3333, 1.0, 0.4951], ["N", 0.1667, 0.1667, 0.4951], ["N", 0.3333, 0.5, 0.4951], ["N", 0.5, 0.8333, 0.4951], ["N", 0.5, 0.3333, 0.4951], ["N", 0.6667, 0.6667, 0.4951], ["N", 0.8333, 1.0, 0.4951], ["N", 0.6667, 0.1667, 0.4951], ["N", 0.8333, 0.5, 0.4951], ["N", 0.0, 0.8333, 0.4951], ["N", 1.0, 0.3333, 0.4951], ["Ga", 0.1667, 0.6667, 0.4515], ["Ga", 0.3333, 1.0, 0.4515], ["Ga", 0.1667, 0.1667, 0.4515], ["Ga", 0.3333, 0.5, 0.4515], ["Ga", 0.5, 0.8333, 0.4515], ["Ga", 0.5, 0.3333, 0.4515], ["Ga", 0.6667, 0.6667, 0.4515], ["Ga", 0.8333, 1.0, 0.4515], ["Ga", 0.6667, 0.1667, 0.4515], ["Ga", 0.8333, 0.5, 0.4515], ["Ga", 0.0, 0.8333, 0.4515], ["Ga", 1.0, 0.3333, 0.4515], ["N", 0.0, 0.5, 0.4372], ["N", 0.1667, 0.8333, 0.4372], ["N", 0.0, 0.0, 0.4372], ["N", 0.1667, 0.3333, 0.4372], ["N", 0.3333, 0.6667, 0.4372], ["N", 0.3333, 0.1667, 0.4372], ["N", 0.5, 0.5, 0.4372], ["N", 0.6667, 0.8333, 0.4372], ["N", 0.5, 0.0, 0.4372], ["N", 0.6667, 0.3333, 0.4372], ["N", 0.8333, 0.6667, 0.4372], ["N", 0.8333, 0.1667, 0.4372], ["Ga", 0.0, 0.5, 0.3936], ["Ga", 0.1667, 0.8333, 0.3936], ["Ga", 0.0, 0.0, 0.3936], ["Ga", 0.1667, 0.3333, 0.3936], ["Ga", 0.3333, 0.6667, 0.3936], ["Ga", 0.3333, 0.1667, 0.3936], ["Ga", 0.5, 0.5, 0.3936], ["Ga", 0.6667, 0.8333, 0.3936], ["Ga", 0.5, 0.0, 0.3936], ["Ga", 0.6667, 0.3333, 0.3936], ["Ga", 0.8333, 0.6667, 0.3936], ["Ga", 0.8333, 0.1667, 0.3936], ["N", 0.1667, 0.6667, 0.3794], ["N", 0.3333, 1.0, 0.3794], ["N", 0.1667, 0.1667, 0.3794], ["N", 0.3333, 0.5, 0.3794], ["N", 0.5, 0.8333, 0.3794], ["N", 0.5, 0.3333, 0.3794], ["N", 0.6667, 0.6667, 0.3794], ["N", 0.8333, 1.0, 0.3794], ["N", 0.6667, 0.1667, 0.3794], ["N", 0.8333, 0.5, 0.3794], ["N", 0.0, 0.8333, 0.3794], ["N", 1.0, 0.3333, 0.3794], ["H", 0.3333, 1.0, 0.3566], ["H", 0.1667, 0.1667, 0.3566], ["H", 0.3333, 0.5, 0.3566], ["H", 0.5, 0.8333, 0.3566], ["H", 0.6667, 0.6667, 0.3566], ["H", 0.6667, 0.1667, 0.3566], ["H", 0.8333, 0.5, 0.3566], ["H", 0.0, 0.8333, 0.3566], ["H", 1.0, 0.3333, 0.3566], ["Ga", 0.0014, 0.5051, 0.0021], ["Ga", 0.1662, 0.8341, 0.0012], ["Ga", 0.0011, 0.0002, 0.9994], ["Ga", 0.1709, 0.3422, 0.9992], ["Ga", 0.3321, 0.6707, 0.0003], ["Ga", 0.3367, 0.1725, 0.002], ["Ga", 0.5018, 0.505, 0.9994], ["Ga", 0.6646, 0.8385, 0.9982], ["Ga", 0.4959, 0.0, 0.9993], ["Ga", 0.6713, 0.3377, 0.001], ["Ga", 0.8355, 0.6733, 0.9969], ["Ga", 0.8362, 0.1711, 0.9985], ["N", 0.167, 0.6693, 0.0158], ["N", 0.3322, 0.0028, 0.0149], ["N", 0.1672, 0.1719, 0.0133], ["N", 0.336, 0.5054, 0.014], ["N", 0.4981, 0.8359, 0.0145], ["N", 0.5051, 0.339, 0.0148], ["N", 0.669, 0.6729, 0.0127], ["N", 0.835, 0.0041, 0.0129], ["N", 0.6673, 0.1672, 0.013], ["N", 0.8345, 0.507, 0.0141], ["N", 0.0002, 0.8357, 0.0142], ["N", 0.0017, 0.337, 0.0142], ["Ga", 0.1672, 0.6672, 0.0585], ["Ga", 0.3334, 1.0, 0.058], ["Ga", 0.1662, 0.1673, 0.0574], ["Ga", 0.3338, 0.5008, 0.0576], ["Ga", 0.4998, 0.8335, 0.0576], ["Ga", 0.501, 0.3346, 0.058], ["Ga", 0.6675, 0.6679, 0.0567], ["Ga", 0.8333, 0.0004, 0.0569], ["Ga", 0.6667, 0.1662, 0.0572], ["Ga", 0.8335, 0.5019, 0.0577], ["Ga", 0.9995, 0.8332, 0.0575], ["Ga", 0.0003, 0.3334, 0.0576], ["N", 0.0, 0.5, 0.0721], ["N", 0.1667, 0.8333, 0.0721], ["N", 0.0, 0.0, 0.0721], ["N", 0.1667, 0.3333, 0.0721], ["N", 0.3333, 0.6667, 0.0721], ["N", 0.3333, 0.1667, 0.0721], ["N", 0.5, 0.5, 0.0721], ["N", 0.6667, 0.8333, 0.0721], ["N", 0.5, 0.0, 0.0721], ["N", 0.6667, 0.3333, 0.0721], ["N", 0.8333, 0.6667, 0.0721], ["N", 0.8333, 0.1667, 0.0721], ["Ga", 0.0, 0.5, 0.1157], ["Ga", 0.1667, 0.8333, 0.1157], ["Ga", 0.0, 0.0, 0.1157], ["Ga", 0.1667, 0.3333, 0.1157], ["Ga", 0.3333, 0.6667, 0.1157], ["Ga", 0.3333, 0.1667, 0.1157], ["Ga", 0.5, 0.5, 0.1157], ["Ga", 0.6667, 0.8333, 0.1157], ["Ga", 0.5, 0.0, 0.1157], ["Ga", 0.6667, 0.3333, 0.1157], ["Ga", 0.8333, 0.6667, 0.1157], ["Ga", 0.8333, 0.1667, 0.1157], ["N", 0.1667, 0.6667, 0.13], ["N", 0.3333, 1.0, 0.13], ["N", 0.1667, 0.1667, 0.13], ["N", 0.3333, 0.5, 0.13], ["N", 0.5, 0.8333, 0.13], ["N", 0.5, 0.3333, 0.13], ["N", 0.6667, 0.6667, 0.13], ["N", 0.8333, 1.0, 0.13], ["N", 0.6667, 0.1667, 0.13], ["N", 0.8333, 0.5, 0.13], ["N", 0.0, 0.8333, 0.13], ["N", 1.0, 0.3333, 0.13], ["Ga", 0.1667, 0.6667, 0.1736], ["Ga", 0.3333, 1.0, 0.1736], ["Ga", 0.1667, 0.1667, 0.1736], ["Ga", 0.3333, 0.5, 0.1736], ["Ga", 0.5, 0.8333, 0.1736], ["Ga", 0.5, 0.3333, 0.1736], ["Ga", 0.6667, 0.6667, 0.1736], ["Ga", 0.8333, 1.0, 0.1736], ["Ga", 0.6667, 0.1667, 0.1736], ["Ga", 0.8333, 0.5, 0.1736], ["Ga", 0.0, 0.8333, 0.1736], ["Ga", 1.0, 0.3333, 0.1736], ["N", 0.0, 0.5, 0.1878], ["N", 0.1667, 0.8333, 0.1878], ["N", 0.0, 0.0, 0.1878], ["N", 0.1667, 0.3333, 0.1878], ["N", 0.3333, 0.6667, 0.1878], ["N", 0.3333, 0.1667, 0.1878], ["N", 0.5, 0.5, 0.1878], ["N", 0.6667, 0.8333, 0.1878], ["N", 0.5, 0.0, 0.1878], ["N", 0.6667, 0.3333, 0.1878], ["N", 0.8333, 0.6667, 0.1878], ["N", 0.8333, 0.1667, 0.1878], ["Ga", 0.0, 0.5, 0.2314], ["Ga", 0.1667, 0.8333, 0.2314], ["Ga", 0.0, 0.0, 0.2314], ["Ga", 0.1667, 0.3333, 0.2314], ["Ga", 0.3333, 0.6667, 0.2314], ["Ga", 0.3333, 0.1667, 0.2314], ["Ga", 0.5, 0.5, 0.2314], ["Ga", 0.6667, 0.8333, 0.2314], ["Ga", 0.5, 0.0, 0.2314], ["Ga", 0.6667, 0.3333, 0.2314], ["Ga", 0.8333, 0.6667, 0.2314], ["Ga", 0.8333, 0.1667, 0.2314], ["N", 0.1667, 0.6667, 0.2457], ["N", 0.3333, 1.0, 0.2457], ["N", 0.1667, 0.1667, 0.2457], ["N", 0.3333, 0.5, 0.2457], ["N", 0.5, 0.8333, 0.2457], ["N", 0.5, 0.3333, 0.2457], ["N", 0.6667, 0.6667, 0.2457], ["N", 0.8333, 1.0, 0.2457], ["N", 0.6667, 0.1667, 0.2457], ["N", 0.8333, 0.5, 0.2457], ["N", 0.0, 0.8333, 0.2457], ["N", 1.0, 0.3333, 0.2457], ["H", 0.3333, 1.0, 0.2684], ["H", 0.1667, 0.1667, 0.2684], ["H", 0.3333, 0.5, 0.2684], ["H", 0.5, 0.8333, 0.2684], ["H", 0.6667, 0.6667, 0.2684], ["H", 0.6667, 0.1667, 0.2684], ["H", 0.8333, 0.5, 0.2684], ["H", 0.0, 0.8333, 0.2684], ["H", 1.0, 0.3333, 0.2684], ["O", 0.2628, 0.4396, 0.8836], ["O", 0.1827, 0.3234, 0.6629], ["Zr", 0.4873, 0.2965, 0.8147], ["O", 0.1273, 0.2178, 0.8468], ["O", 0.2424, 0.3958, 0.7262], ["Zr", 0.1028, 0.1905, 0.8015], ["Zr", 0.555, 0.6149, 0.882], ["O", 0.021, 0.3426, 0.9095], ["O", 0.6942, 0.6227, 0.8462], ["O", 0.4473, 0.9678, 0.7249], ["Zr", 0.5227, 0.3441, 0.9378], ["O", 0.6832, 0.5178, 0.7245], ["O", 0.8956, 0.0305, 0.9052], ["O", 0.4094, 0.4035, 0.8339], ["Zr", 0.643, 0.6312, 0.696], ["Zr", 0.1575, 0.7713, 0.8804], ["Be", 0.1634, 0.6641, 0.6741], ["Zr", 0.8417, 0.4592, 0.697], ["O", 0.1746, 0.3571, 0.9575], ["O", 0.903, 0.4245, 0.772], ["O", 0.3816, 0.1796, 0.6632], ["O", 0.8665, 0.2079, 0.9571], ["O", 0.1813, 0.5831, 0.7702], ["O", 0.2328, 0.521, 0.829], ["O", 0.4708, 0.2582, 0.714], ["O", 0.0332, 0.9875, 0.7842], ["Zr", 0.8166, 0.9953, 0.691], ["O", 0.4656, 0.5874, 0.791], ["Zr", 0.2967, 0.9978, 0.9338], ["O", 0.9717, 0.9554, 0.6666], ["O", 0.4428, 0.6751, 0.9109], ["O", 0.9763, 0.3092, 0.8178], ["Zr", 0.8616, 0.9364, 0.7578], ["O", 0.3974, 0.7535, 0.7461], ["Zr", 0.7693, 0.1121, 0.8224], ["O", 0.8293, 0.6509, 0.6696], ["O", 0.9295, 0.676, 0.8895], ["O", 0.3629, 0.1787, 0.9612], ["O", 0.9867, 0.1033, 0.7191], ["O", 0.0191, 0.526, 0.8548], ["O", 0.951, 0.3587, 0.7139], ["Zr", 0.2011, 0.7605, 0.7479], ["O", 0.7213, 0.7435, 0.9029], ["Zr", 0.8701, 0.3688, 0.9341], ["Be", 0.5943, 0.3517, 0.7375], ["Zr", 0.9074, 0.816, 0.9212], ["O", 0.3194, 0.783, 0.8505], ["O", 0.3247, 0.9163, 0.779], ["O", 0.1683, 0.8186, 0.9601], ["O", 0.6711, 0.3476, 0.6683], ["Zr", 0.5197, 0.876, 0.9295], ["O", 0.576, 0.0474, 0.8444], ["O", 0.8466, 0.1862, 0.8649], ["Zr", 0.8266, 0.2406, 0.7495], ["Zr", 0.5324, 0.9404, 0.7667], ["O", 0.1238, 0.8557, 0.842], ["O", 0.5126, 0.8592, 0.8079], ["O", 0.4638, 0.9673, 0.6692], ["Zr", 0.1684, 0.9265, 0.8022], ["O", 0.4636, 0.1673, 0.9113], ["O", 0.955, 0.6437, 0.7234], ["O", 0.3474, 0.8884, 0.9057], ["O", 0.4626, 0.9824, 0.9587], ["Zr", 0.8188, 0.5711, 0.7691], ["Zr", 0.0879, 0.2972, 0.6998], ["Be", 0.7959, 0.0736, 0.8908], ["Zr", 0.0623, 0.3625, 0.8624], ["O", 0.8679, 0.1602, 0.6662], ["O", 0.205, 0.1907, 0.9115], ["O", 0.8741, 0.5578, 0.8137], ["O", 0.6921, 0.3502, 0.9588], ["O", 0.1405, 0.8033, 0.6645], ["O", 0.754, 0.3673, 0.8976], ["O", 0.789, 0.949, 0.8256], ["Zr", 0.5893, 0.1831, 0.877], ["O", 0.0123, 0.5242, 0.6661], ["O", 0.6513, 0.0437, 0.9031], ["O", 0.6599, 0.3335, 0.8419], ["O", 0.8498, 0.6982, 0.9563], ["O", 0.4083, 0.1755, 0.8553], ["O", 0.6676, 0.8595, 0.7704], ["Zr", 0.8151, 0.5343, 0.8569], ["O", 0.8264, 0.8237, 0.7162], ["O", 0.0075, 0.0012, 0.9577], ["O", 0.2205, 0.6982, 0.7069], ["O", 0.0531, 0.7322, 0.7789], ["Be", 0.1525, 0.6736, 0.949], ["O", 0.1232, 0.9085, 0.907], ["Zr", 0.0031, 0.819, 0.6937], ["O", 0.721, 0.0261, 0.7271], ["Be", 0.5078, 0.3214, 0.6787], ["O", 0.1474, 0.6254, 0.9136], ["O", 0.2404, 0.3692, 0.7858], ["O", 0.0092, 0.525, 0.9604], ["Be", 0.461, 0.8954, 0.8367], ["O", 0.6456, 0.8187, 0.6694], ["Zr", 0.3052, 0.2678, 0.8737], ["Zr", 0.0344, 0.1665, 0.9334], ["O", 0.2847, 0.1471, 0.8025], ["O", 0.6727, 0.1367, 0.7828], ["O", 0.31, 0.6723, 0.6624], ["Zr", 0.0414, 0.518, 0.8058], ["O", 0.4922, 0.4807, 0.9589], ["O", 0.4967, 0.6933, 0.8479], ["O", 0.521, 0.4727, 0.6675], ["O", 0.6408, 0.8609, 0.9589], ["Be", 0.339, 0.4731, 0.8129], ["Zr", 0.3702, 0.0588, 0.6993], ["Zr", 0.3397, 0.5474, 0.7549], ["O", 0.4972, 0.4172, 0.8963], ["Be", 0.3419, 0.6602, 0.8437], ["O", 0.7135, 0.3128, 0.7291], ["Zr", 0.4327, 0.7914, 0.6975], ["Zr", 0.6396, 0.7485, 0.812], ["O", 0.4892, 0.6452, 0.7146], ["Zr", 0.2466, 0.5188, 0.9251], ["O", 0.6057, 0.3887, 0.7752], ["O", 0.7883, 0.727, 0.7804], ["O", 0.9151, 0.1355, 0.7764], ["O", 0.1773, 0.9315, 0.7195], ["O", 0.2979, 0.6677, 0.9595]]}, "definitions": "The barrier for holes is the channel's valence edge less the insulator's, and that for electrons is the insulator's conduction edge less the channel's. By our own rule, the glass's valence edge passes over one filled level for every 20 anions, which in oxides usually puts it 0.2 to 0.7 eV under the highest, and with nitrogen can put it further. Its conduction edge passes over up to as many empty levels that are spread over fewer than ten atoms.", "run_times": ["r²SCAN and HSE06 on the channel's crystal (4 atoms): 11 s on 16 vCPUs (Intel Xeon).", "melt, quench and vibrations of the glass with PET-MAD, 6 runs (98 atoms): 1,507 to 1,770 s each on 4 vCPUs (AMD EPYC).", "r²SCAN relaxation of the glass in the DFT code, 6 runs (98 atoms): 100 to 441 s each on 16 vCPUs (AMD EPYC, Intel Xeon).", "levels of the glass in the DFT code, once with HSE06 and twice with dielectric-dependent PBE0, 6 runs (98 atoms): 173 to 365 s each on 16 vCPUs (AMD EPYC, Intel Xeon).", "melt and quench of the insulator on the channel with PET-MAD, 10 runs (289 atoms): 825 to 2,373 s each on 16 vCPUs (AMD EPYC, Intel Xeon).", "r²SCAN relaxation of the stack in the DFT code, 10 runs (379 atoms): 349 to 1,138 s each on 16 vCPUs (AMD EPYC, Intel Xeon)."]}